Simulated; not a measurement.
{"formula": "BaZn2As2", "space_group": "Fddd", "property": "phonon spectrum", "method": {"name": "harmonic phonons by finite displacements in r²SCAN+rVV10", "program": "The DFT code for the forces and phonopy 4.13 for the interpolation, with our own scripts for the force constants and sums", "known_error": "In our tests of r²SCAN on insulators without moments, the highest optical frequency at Γ, without any longitudinal shift, was typically 1.3% from the measured one (91 crystals) and the entropy at 298 K 1.2% (62), with nine in ten within about 6 and 4%, but one soft polar mode was 30% too low."}, "notes": ["The force constants are from frozen waves at 5 distinct wavevectors, on a superlattice that is at least 13 Å across.", "The LO–TO splitting is from Born charges and ε∞ found by perturbation theory with r²SCAN.", "The sums over the modes are given whether or not the crystal survives to each temperature, and leave out anharmonicity and thermal expansion.", "An instability between the calculated wavevectors could be missed, as could a weak one to a uniform strain.", "The Debye temperature is that of a Debye spectrum with the same mean frequency, and can lie far from the usual one, which rests on the sound waves.", "The dispersion's lines are in the reciprocal axes of the conventional cell, and run from Γ up to the wave that doubles the primitive cell. A point with * is interpolated, which is least sure for the lowest branches, and can make a real mode imaginary. At ζ = 0 the longitudinal modes have their shift for that direction.", "Wavevectors q are in the reciprocal axes of the conventional cell."], "caution": "Some of these results are doubtful; see the notes after them.", "structure": {"origin_choice": 2, "cell": {"a": 8.235, "b": 10.699, "c": 10.869}, "sites": [["Ba", "8a", 0.125, 0.125, 0.125], ["Zn", "16f", 0.125, 0.4958, 0.125], ["As", "16g", 0.125, 0.125, 0.4287]], "relaxed_in": "r²SCAN+rVV10", "starting_structure": "a calculated one from the Alexandria database"}, "values": {"has_imaginary_modes": null, "highest_frequency_cm-1": 238, "optical_frequencies_at_gamma_cm-1": [45, 54, 69, 75, 81, 90, 94, 94, 95, 97, 101, 111, 124, 142, 143, 145, 152, 158, 172, 195, 197, 197, 198, 207, 208, 216, 238], "frequencies_at_zone_boundary_cm-1": {"q = (0, 0, 1)": [10, 10, 54, 54, 68, 68, 71, 71, 90, 90, 102, 102, 102, 102, 125, 125, 128, 128, 150, 150, 158, 158, 194, 194, 204, 204, 220, 220, 229, 229], "q = (1/2, 1/2, 1/2)": [37, 37, 61, 65, 70, 84, 85, 87, 89, 91, 93, 98, 104, 106, 111, 117, 134, 137, 145, 154, 154, 160, 193, 194, 198, 205, 210, 219, 233, 236], "q = (0, 1, 0)": [48, 48, 62, 62, 68, 68, 83, 83, 90, 90, 94, 94, 101, 101, 108, 108, 141, 141, 155, 155, 182, 182, 193, 193, 194, 194, 220, 220, 224, 224], "q = (1, 0, 0)": [58, 58, 62, 62, 73, 73, 76, 76, 83, 83, 85, 85, 106, 106, 131, 131, 135, 135, 152, 152, 172, 172, 190, 190, 197, 197, 218, 218, 224, 224]}, "dispersion_cm-1": {"(ζ, 0, 0)": {"ζ = 0": [0, 0, 0, 45, 67, 69, 75, 81, 90, 94, 94, 95, 97, 104, 111, 124, 142, 143, 145, 155, 158, 172, 195, 197, 198, 207, 208, 216, 233, 238], "ζ = 1/2*": [37, 46, 55, 58, 70, 77, 86, 87, 91, 91, 95, 99, 101, 102, 108, 123, 132, 144, 144, 154, 159, 161, 187, 192, 195, 207, 221, 226, 226, 231], "ζ = 1": [58, 58, 62, 62, 73, 73, 76, 76, 83, 83, 85, 85, 106, 106, 131, 131, 135, 135, 152, 152, 172, 172, 190, 190, 197, 197, 218, 218, 224, 224]}, "(0, ζ, 0)": {"ζ = 0": [0, 0, 0, 45, 54, 69, 76, 81, 90, 94, 94, 95, 97, 101, 111, 142, 143, 145, 152, 153, 158, 172, 197, 197, 198, 207, 208, 216, 216, 238], "ζ = 1/2*": [33, 39, 51, 53, 59, 68, 74, 80, 84, 93, 94, 94, 100, 104, 104, 134, 135, 151, 153, 157, 169, 175, 192, 195, 197, 203, 214, 218, 219, 232], "ζ = 1": [48, 48, 62, 62, 68, 68, 83, 83, 90, 90, 94, 94, 101, 101, 108, 108, 141, 141, 155, 155, 182, 182, 193, 193, 194, 194, 220, 220, 224, 224]}, "(0, 0, ζ)": {"ζ = 0": [0, 0, 0, 45, 54, 69, 75, 81, 90, 94, 94, 97, 101, 106, 111, 124, 142, 143, 148, 152, 158, 172, 195, 197, 197, 207, 208, 216, 235, 238], "ζ = 1/2*": [20, 25, 34, 45, 64, 71, 82, 82, 87, 87, 92, 95, 99, 104, 114, 126, 136, 145, 146, 152, 153, 166, 195, 195, 205, 205, 208, 221, 231, 235], "ζ = 1": [10, 10, 54, 54, 68, 68, 71, 71, 90, 90, 102, 102, 102, 102, 125, 125, 128, 128, 150, 150, 158, 158, 194, 194, 204, 204, 220, 220, 229, 229]}}, "density_of_states": {"bin_width_cm-1": 20, "percent_of_modes": [0, 3, 7, 11, 19, 8, 9, 11, 4, 9, 11, 7]}, "mean_frequency_cm-1": 130, "mean_frequency_by_element_cm-1": {"Ba": 76, "Zn": 134, "As": 152}, "debye_temperature_of_the_mean_frequency_K": 249, "widest_gap_cm-1": 0, "zero_point_energy_meV_per_atom": 24.1, "vibrational_free_energy_meV_per_atom": {"50 K": 23, "100 K": 17, "200 K": -8, "298 K": -44, "600 K": -199, "1000 K": -465}, "vibrational_entropy_J_per_K_mol_atoms": {"50 K": 6.1, "100 K": 16.2, "200 K": 30.8, "298 K": 40.2, "600 K": 57.2, "1000 K": 69.9}, "isochoric_heat_capacity_J_per_K_mol_atoms": {"50 K": 10.4, "100 K": 18.5, "200 K": 22.9, "298 K": 24.0, "600 K": 24.7, "1000 K": 24.9}, "isochoric_specific_heat_at_298_K_J_per_g_K": 0.287, "mean_on_site_force_constant_N_per_m": {"Ba": 54, "Zn": 81, "As": 117}, "rms_displacement_along_one_axis_at_298_K_Å": null, "rms_displacement_along_one_axis_at_0_K_Å": null, "rms_displacement_by_axis_at_298_K_Å": null}, "ground_state": {"method": "r²SCAN+rVV10", "program": "dft", "energy_above_hull_meV_per_atom": 59, "magnetic_order": "none"}, "notes_on_the_results": {"notes": ["The optical frequencies at Γ are without the shift of the longitudinal modes, which takes none above the highest.", "The zone's boundary is listed only where a wave doubles the cell. The softest mode there has 56% of its kinetic energy on Ba, 25% on As and 19% on Zn. Ba moves furthest.", "The spectrum has no gap wider than 6 cm⁻¹.", "A mode at Γ or on the zone's boundary is too soft, beside the calculation's noise, to be sure of its frequency or that it's real, so the displacements are unsettled and may be far off, and the sums at 50 to 200 K are less sure than the rest.", "The remaining notes are on the crystal's structure and ground state.", "The crystal lies 59 meV per atom above another structure of this formula, a measured one (COD 7221354) in space group Pnma.", "In r²SCAN+rVV10, a gap as narrow as this crystal's is often half the real one, or less."]}, "run_times": {"this_property": ["r²SCAN+rVV10 single point (10 atoms, 6×6×6 k-mesh): 54 s on 4 vCPUs (Intel Xeon).", "r²SCAN+rVV10 single point, 40 runs: from 9 s (10 atoms, 6×6×6 k-mesh) to 1.7 min (20 atoms, 108 k-points) on 16 vCPUs, summing to 26 min.", "r²SCAN DFPT permittivity and Born charges with their ground state (10 atoms, 192 k-points, further k-points of its own for the field's response): 36 s on 16 vCPUs (AMD EPYC).", "phonopy, phonon spectrum and thermal properties from given force constants (10 atoms): 2 s on 4 vCPUs (Intel Xeon).", "phonopy, phonon density of states from given force constants (10 atoms): 2 s on 4 vCPUs (Intel Xeon).", "phonopy, phonon dispersion from given force constants (10 atoms): 2 s on 4 vCPUs (Intel Xeon).", "Together these used 7.2 vCPU-hours."]}}